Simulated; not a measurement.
{"formula": "La2PdI2", "space_group": "R-3m", "property": "band gap", "method": {"name": "HSE06, without phonons or spin–orbit coupling, but for the values that name the coupling", "program": "dft", "known_error": "In our tests HSE06 closed several narrow gaps, of up to 0.3 eV, and an optical one of 0.75 eV. A zero can also be false where the real crystal has a lower symmetry."}, "notes": ["The calculation keeps the crystal's symmetry, so it could miss a gap that needs orbitals or charges to order, or atoms to pair."], "caution": "The crystal's structure or ground state is in some doubt; see the notes after the results.", "structure": {"cell": {"a": 4.268, "c": 33.68}, "sites": [["La", "6c", 0, 0, 0.3837], ["Pd", "3a", 0, 0, 0], ["I", "6c", 0, 0, 0.217]], "relaxed_in": "r²SCAN+rVV10", "starting_structure": "a calculated one from the Alexandria database"}, "values": {"band_gap_eV": 0.0, "band_gap_with_spin_orbit_eV": 0.0}, "ground_state": {"method": "r²SCAN+rVV10", "program": "dft", "energy_above_hull_meV_per_atom": 44, "band_gap_eV": 0.0, "band_gap_with_spin_orbit_eV": 0.0, "magnetic_order": "none"}, "notes_on_the_results": {"notes": ["The bands touch, cross or nearly do, so any gap is under 0.05 eV.", "The band edges aren't followed once the gap has closed, so how far the bands overlap or have crossed is unknown.", "When HSE06 is made self-consistent with spin–orbit coupling, any gap is still under 0.05 eV.", "The remaining notes are on the crystal's structure and ground state.", "The ground state's bands, in r²SCAN+rVV10, touch or overlap only slightly, and that functional can close a real gap."]}, "run_times": {"this_property": ["HSE06 single point with band energies (5 atoms, 100 k-points, bands at 7 k-points): 16 s on 16 vCPUs (AMD EPYC).", "HSE06 single point (5 atoms, 100 k-points): 9 s on 16 vCPUs (AMD EPYC).", "HSE06+SOC single point with band energies (5 atoms, 100 k-points, bands at 2 k-points): 2.5 min on 16 vCPUs (Intel Xeon 6975P-C).", "Together these used 47 vCPU-minutes."]}}